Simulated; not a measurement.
{"formula": "Sr2Mn(PO4)(P2O7)", "space_group": "P2_1/c", "property": "surface energy and band edges", "of": {"face": "(0 1 0)", "termination": "Sr (out of SrMnPO3), with O at 0.13 Å, O (out of PO3) at 0.30 Å, O at 0.67 Å, PO2 (out of PO3) at 1.17 Å, MnPO (out of SrMnPO) at 1.53 Å and 2 O at 1.66 Å beneath it as cut"}, "method": {"name": "r²SCAN+U (U = 1.7 eV on Mn) on a slab, with HSE06 for the band edges that are marked so", "program": "dft", "known_error": "Magnets with a gap are untested, and on ten faces of other crystals ionisation energies were on average 0.8 eV too low in r²SCAN and 0.4 eV off in HSE06, and up to 1.7 and 1.1 too low. No slab in those tests had a U."}, "notes": ["The slab was started in the crystal's magnetic order, and no other was tried at the face.", "The band edges are the crystal's own, and leave out the face's states in the gap.", "The moments are sizes, for each element's outermost atoms, however deep those lie. Each is within a sphere whose radius is about 0.4 of its atom's shortest bond, so a change in that bond at the face changes the value by that alone.", "The cut isn't flat, but goes round some atoms.", "The cut breaks 12.7 Sr–O (2.40 to 3.09 Å) and 1.6 Mn–O (1.95 Å) bonds per nm², besides 3.2 Sr–O (3.18 Å) contacts, for the two new faces together.", "The slab is bare and stoichiometric. A learned potential (PET-OMat) chose its cut and starting positions, from which r²SCAN+U relaxed it, with its middle held. A reconstruction may have been missed.", "The remaining notes are on the crystal's structure and ground state.", "In our tests on oxides, the gap in r²SCAN with a U missed measured ones by 0.5 eV on average, and was about as often too wide as too narrow.", "r²SCAN+U can choose the wrong magnetic order, or give one to a crystal that really has none."], "caution": "Some of these results are doubtful; see the notes after them.", "structure": {"cell": {"a": 6.668, "b": 6.849, "c": 19.124, "beta": 99.29}, "sites": [["Sr", "4e", 0.1615, 0.0402, 0.2685], ["Sr", "4e", 0.185, 0.1423, 0.5724], ["Mn", "4e", 0.4592, 0.6315, 0.6235], ["P", "4e", 0.0569, 0.1374, 0.908], ["P", "4e", 0.3212, 0.6898, 0.4566], ["P", "4e", 0.3236, 0.5406, 0.2288], ["O", "4e", 0.0056, 0.1867, 0.449], ["O", "4e", 0.1297, 0.5209, 0.6246], ["O", "4e", 0.1876, 0.5012, 0.4687], ["O", "4e", 0.191, 0.6928, 0.255], ["O", "4e", 0.191, 0.6616, 0.9142], ["O", "4e", 0.1942, 0.1366, 0.7025], ["O", "4e", 0.2033, 0.1799, 0.8566], ["O", "4e", 0.4113, 0.7401, 0.0317], ["O", "4e", 0.4233, 0.6119, 0.1638], ["O", "4e", 0.4896, 0.5158, 0.7156], ["O", "4e", 0.4982, 0.6198, 0.4194]], "relaxed_in": "r²SCAN+U (U = 1.7 eV on Mn)", "starting_structure": "a measured one from the Crystallography Open Database", "slab": {"atoms": 204, "thickness_A": 20.5, "surface_cell": {"a": 6.67, "b": 19.12, "gamma": 80.7}}}, "values": {"surface_energy_J_per_m2": 0.66, "ionisation_energy_eV": 6.55, "electron_affinity_eV": 5.08, "ionisation_energy_hse06_eV": 7.48, "electron_affinity_hse06_eV": 4.5, "gap_at_face_eV": 0.85, "filled_surface_states_above_valence_top_eV": 0.35, "empty_surface_states_below_conduction_bottom_eV": 0.27, "tensile_surface_stress_averaged_over_directions_N_per_m": 1.2, "outer_atoms_move_out_from_slab_middle_A": {"Sr": -0.38}, "moment_within_spheres_of_topmost_atoms_μB": {"Mn": 3.33}, "their_moment_within_spheres_in_the_crystal_μB": {"Mn": 3.38}}, "ground_state": {"method": "r²SCAN+U", "program": "dft", "energy_above_hull_meV_per_atom": 0, "magnetic_order": "ferromagnetic", "kind_of_order_is_decided_in_this_method": false}, "notes_on_the_results": {"notes": ["In HSE06 the crystal and the slab may have their open shells in different states, so its band edges are less sure.", "In the slab's middle, the orbitals that have a U started from the crystal's own filling. Near its faces they went on from a thinner slab's, which had started from that too. The free atoms were slightly shaken. Some or all of the outer Mn ions ended in another filling than the crystal's. The outer ions' other fillings weren't searched, and one may lie lower.", "The remaining notes are on the crystal's structure and ground state.", "The magnetic order is undecided, since the lowest states are too close to rank with confidence.", "The gap depends on the order: in r²SCAN+U and on the same k-points, another state, with opposed spins and no net moment, has a gap that is 0.26 eV wider."]}, "run_times": {"this_property": ["The learned potential PET-OMat, first guess at the structure, which DFT may not use (68 atoms): 22 s on 4 vCPUs (AMD EPYC).", "The learned potential PET-OMat, screening and relaxations of candidate slabs, 5 runs: from 8 s (at most 96 atoms) to 13 min (at most 200 atoms, 7 faces) on 16 vCPUs, summing to 26 min.", "r²SCAN+U relaxation in a fixed cell, 10 runs (spin-polarised): from 74 s (68 atoms, 12 k-points, 7 steps) to 22 min (204 atoms, 8 k-points, cell with vacuum, 7 steps) on 16 vCPUs (AMD EPYC), summing to 55 min.", "r²SCAN+U relaxation in a fixed cell (204 atoms, 8 k-points, spin-polarised, cell with vacuum, 7 steps): 9.6 min on 32 vCPUs (AMD EPYC).", "r²SCAN+U single point, 14 runs (spin-polarised): from 26 s (68 atoms, 12 k-points) to 12 min (204 atoms, 10 k-points, cell with vacuum) on 16 vCPUs (AMD EPYC), summing to 46 min.", "r²SCAN+U single point with band energies, 4 runs (spin-polarised): from 18 s (68 atoms, 9 k-points, bands at 1 k-point) to 18 min (204 atoms, 10 k-points, bands at 11 k-points, cell with vacuum) on 16 vCPUs (AMD EPYC), summing to 44 min.", "HSE06 single point with band energies (68 atoms, 9 k-points, bands at 1 k-point, spin-polarised): 95 s on 32 vCPUs (AMD EPYC).", "HSE06 single point, 2 runs (136 atoms, 3 k-points, spin-polarised, cell with vacuum): 1.7 to 2.8 h each on 32 vCPUs.", "HSE06 single point (68 atoms, 4 k-points, spin-polarised, cell with vacuum): 61 min on 16 vCPUs (AMD EPYC).", "Together these used 210 vCPU-hours.", "These runs were for 3 cuts of its faces together."]}}